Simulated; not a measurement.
{"formula": "Y3IrSi2", "space_group": "Pnma", "property": "electric field gradients and quadrupole couplings", "method": {"name": "r²SCAN", "program": "dft", "known_error": "These runs use the DFT code's usual PAW data, as the ground state did."}, "notes": ["The gradients are for atoms at rest. Vzz is the tensor's principal value of largest size. A coupling is the size of eQVzz/h, for the isotope's tabulated quadrupole moment Q (Stone, IAEA, INDC(NDS)-0833, 2021). A site's number counts its element's sites in the structure's order.", "Spin–orbit coupling is left out, which can move the gradients at and beside Ir. In our tests it moved some heavy elements' by next to nothing, and Bi's in Bi₂Se₃ by over half.", "The gradients are those of the magnetic state, whose order, uneven filling of the orbitals or slight distortion can give a site a gradient or an asymmetry that the structure's symmetry forbids. Where it makes a site's atoms differ, the largest is given. An NQR line leaves out the hyperfine field of that order, which would split it."], "caution": "Some of these results are doubtful; see the notes after them.", "structure": {"cell": {"a": 11.496, "b": 4.167, "c": 11.387}, "sites": [["Y", "4c", 0.06, 0.25, 0.1225], ["Y", "4c", 0.2122, 0.25, 0.8022], ["Y", "4c", 0.3822, 0.25, 0.0571], ["Ir", "4c", 0.1288, 0.25, 0.3631], ["Si", "4c", 0.3033, 0.25, 0.4929], ["Si", "4c", 0.477, 0.25, 0.8115]], "relaxed_in": "r²SCAN", "starting_structure": "a calculated one from the Alexandria database"}, "values": {"sites": {"Y1": {"Vzz_1e21_V_per_m2": -4.87, "asymmetry": 0.28}, "Y2": {"Vzz_1e21_V_per_m2": 6.18, "asymmetry": 0.96}, "Y3": {"Vzz_1e21_V_per_m2": 6.91, "asymmetry": 0.57}, "Ir": {"Vzz_1e21_V_per_m2": 40.0, "asymmetry": 0.1, "Vzz_axis": "at 87° to its shortest bond (to Si)", "isotope": "191Ir", "quadrupole_coupling_size_MHz": 790, "highest_NQR_line_MHz": 395}, "Si1": {"Vzz_1e21_V_per_m2": 1.53, "asymmetry": 0.04}, "Si2": {"Vzz_1e21_V_per_m2": -0.95, "asymmetry": 0.72}}}, "ground_state": {"method": "r²SCAN", "program": "dft", "energy_above_hull_meV_per_atom": 35, "magnetic_order": "ferromagnetic", "kind_of_order_is_decided_in_this_method": false}, "notes_on_the_results": {"notes": ["Among the atoms of Ir, Vzz lies along 2 different directions.", "By Löwdin's projections in the DFT code, Ir's d orbitals hold 8.10 electrons, and dxy + dx²−y² − (dxz + dyz)/2 − dz² is −0.11, with z along the axis of Vzz. These counts move charge from anions to cations, so they compare only between sites with like neighbours, and to about 0.03 electron. A positive imbalance makes Vzz more positive, but uneven p orbitals, which aren't counted, often outweigh it.", "The gradient at Ir is less sure than the known error says.", "At Y1, Y2, Y3, Si1 and Si2, a coarser mesh of k-points may change the gradient by up to a quarter, or by 0.04 × 10²¹ V/m² where it is small.", "Where the asymmetry is near 1, Vzz's sign and axis say little.", "The remaining notes are on the crystal's structure and ground state.", "The magnetic order is undecided, since a rougher run with opposed spins, which are slight within the atomic spheres, ended near or below parallel spins and wasn't followed up. DFT often gives a metal weak moments that the real one lacks, so this one's may not be real."]}, "run_times": {"this_property": ["r²SCAN single point with electric field gradients (24 atoms, 352 k-points, spin-polarised): 5.1 min on 16 vCPUs (Intel Xeon).", "r²SCAN single point with electric field gradients on a coarser k-mesh as a check (24 atoms, 162 k-points, spin-polarised): 2.1 min on 16 vCPUs (Intel Xeon).", "r²SCAN single point (24 atoms, 162 k-points, spin-polarised): 2.0 min on 16 vCPUs (Intel Xeon).", "Together these used 2.4 vCPU-hours."]}}